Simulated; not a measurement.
{"property": "core-level binding energies and their shifts (XPS)", "surface": "β-Si₃N₄(0001) with 6.0 NH₂ and 6.0 NH per nm²", "species": "What this step leaves on the surface.", "step": "First ligand exchange, on β-Si₃N₄(0001) with 6.0 NH₂ and 6.0 NH per nm²: TaCl₅ binds at N–H and loses Cl as HCl", "equation": "N–H* + TaCl₅ → N–TaCl₄* + HCl", "notation": "A star marks what is bound to the surface.", "molecules": ["TaCl₅, tantalum pentachloride", "HCl, hydrogen chloride"], "structure_from": "r²SCAN+rVV10 in our DFT code relaxed it, after a search with a learned potential. In that functional the step's energy is -0.95 eV, where a negative one is downhill. That doesn't show that the step occurs, and the product may have lower forms.", "series": ["Core levels after a step on several surfaces: TaCl₅ binds at X–H and loses Cl as HCl, changing the surface", "Core levels after a step on β-Si₃N₄(0001) with 6.0 NH₂ and 6.0 NH per nm²: MCl₅ binds at N–H and loses Cl as HCl, changing the central atom M", "Core levels after a step on β-Si₃N₄(0001) with 6.0 NH₂ and 6.0 NH per nm²: TaL₅ binds at N–H and loses L as HL, changing the ligand L"], "slab": "The slab was cut from the bulk crystal, with five atomic planes. Its lowest layers are held at the bulk's places, and their cut bonds are capped with H. Its top was annealed with the learned potential PET-MAD-S 1.6, and r²SCAN+rVV10 then chose among several forms. Here its cell has 45 Si, 69 N, 44 H, Ta and 4 Cl in all, on 1.50 nm², which makes 0.67 of the added species per nm². The crystal's own narrow channels run straight through the slab, to its held back.", "definition": "A binding energy is the energy that takes one electron out of that atom's core shell, with the other electrons relaxed and the nuclei held, as in the main line of an X-ray photoelectron spectrum (XPS). It counts from the clean face's vacuum level, with the substrate's own lines held where they are on the clean face, as spectra are aligned in practice. A measured spectrum counts from the sample's Fermi level, and so lies several eV lower, so it's the distances between the lines here, the substrate's included, that compare with one. A shift is this line less the other, so that a positive one is a higher binding energy. Its initial-state part is the change in the depth of the shell's Kohn–Sham level without a hole, and its final-state part is the rest, which is negative where the hole is better screened. Satellites, multiplets and vibrations are left out.", "method": "Plane-wave PAW DFT in VASP 6.6.1, in r²SCAN, HSE06 and PBEsol, all on that one structure, with a cutoff of 450 eV, real-space projectors, Gaussian smearing of 0.05 eV, the Γ point, and the Coulomb kernel cut off across the vacuum. The PAW files are Si_GW, N_GW, H, Ta_pv and Cl_GW. Each energy is the difference of two self-consistent total energies, with and without the hole (ΔSCF). The hole is spherical and has no spin, and the rest of the core is frozen. The runs have no spin. The electron leaves the slab. Our own classical correction turns the thin slab, with a hole in every cell, into a thick solid with one hole. It treats the hole as a charge in a layered dielectric (after Komsa and Pasquarello, Phys. Rev. Lett. 110, 095505, 2013), whose permittivity is the slab's own answer to a field in r²SCAN. With a hole the bands' fillings are held, with few or no empty bands, so VASP's warnings of too few bands and of their order are expected. The energy is minimised until a step gains under 3 meV, or for at most 16 steps (twice, if those still gain over 30), in PBEsol from the ground state's orbitals, and then in each other functional from the last one's. That aims at the state which grows out of the ground state, though where the hole pulls an empty level down, electrons can drift into it. Charges are Bader's, from critic2, and count the hole's own. They're only a rough guide to a shift, since a hole makes its atom's basin swell, and the border between two atoms of one element moves easily. So a species' gain of Bader electrons overstates what the hole draws from the slab, most of all where its atom is bonded to the surface. A bond here is a distance within about 0.4 Å of the sum of two covalent radii.", "scale": "The calculation gives only differences, so each functional is made to match one measured line of each element, which no shift depends on: Ta 4f7/2 at 21.6 eV from the Fermi level in tantalum (as given by the X-Ray Data Booklet), with HSE06 made to match r²SCAN on TaCl5 gas instead; Cl 2p3/2 at 207.39 eV in HCl gas (as given by Beach, 1985); N 1s at 405.52 eV in NH3 gas (as given by Jana and Herbert, 2023); Si 2p3/2 at 107.1 eV in SiH4 gas (our estimate from the 107.3 eV that Ozaki et al., 2016 give for Si 2p, which we take for the doublet's centre). ", "known_errors": "Our lab check was on OH, water and small molecules on oxides, half of them on TiO₂. r²SCAN missed 14 measured shifts between two lines of one element in one sample by 0.30 eV on average, or 11% of their mean size (HSE06 by 0.31 eV and PBEsol by 0.29 eV), and by 1.1 at most, and had the right sign in 14 of the 14 of 0.2 eV or more. It missed 4 distances between lines of unlike elements by 0.34 eV on average, or 0.16% (HSE06 by 0.26 eV and PBEsol by 0.53 eV), and by 0.5 at most. That met our own marks. It had no case like this one, with such a species on this sort of substrate, so these values' errors may be larger. A transition metal's own line in a compound is less sure: r²SCAN missed 6 measured shifts of Ti, Cr, Fe and Co between gases by 0.45 eV on average, or 18% (HSE06 by 0.30 eV). The scale of Ta is set in a metallic crystal, and carries over to other materials less well. On such scales r²SCAN's binding energies of gases were off from measurements by -0.1 to +0.1 eV for Sn, -1.2 to -0.3 eV for Ti, -1.1 to -0.3 eV for Cr, +0.3 to +0.4 eV for Fe and +0.2 to +0.9 eV for Co (at most 0.3%), and no other element was tested. A distance between such a line and another element's has that error too, and shifts between like compounds should be surer. On the molecules by which we chose the PAW files, r²SCAN's shifts differed on average from those of all-electron PySCF, whose whole core relaxes, by 0.19 eV for Ta (6%; 3 molecules; 0.07 eV in the final-state part alone), 0.09 eV for Cl (3%; 7 molecules; 0.03 eV in the final-state part alone), 0.04 eV for N (1%; 8 molecules; 0.02 eV in the final-state part alone) and 0.18 eV for Si (7%; 6 molecules; 0.11 eV in the final-state part alone). In tests on a few insulators and semiconductors, a line moved by 0.03 eV on average and 0.16 at most with the holes twice as far apart, at the same coverage (21 holes, in PBEsol); by 0.03 eV on average and 0.10 at most with a thicker slab (9 holes, in PBEsol); by 0.01 eV on average and 0.08 at most with a finer k-mesh (15 holes, in PBEsol); by 0.03 eV on average and 0.13 at most with a cutoff of 600 eV and exact projectors (9 holes, in r²SCAN). Between our thin slabs of one compound, the distance of the substrate's own lines from each other varies by up to about 0.4 eV (0.7 in SrTiO₃). No shift of a surface species from a free molecule was checked against measurements, and such a one also has the error of the face's vacuum level. The lines are for this coverage, and include the field of the species in the other cells. In three PBEsol tests outside metals, a quarter of the coverage moved a line by 0.14 to 0.37 eV, or 14 to 27% of the species' change to the vacuum level. A line also depends on its structure: bonds 0.02 Å shorter moved one molecule's Hf 4f by 0.22 eV.", "doubts_on_the_structure": ["Each line's atom is described by its bonds in the structure that was used."], "substrate": {"about": "Its own lines are of a hole on one atom near the clean slab's middle, which is only 4 Å under its outermost atoms, moved by their initial-state shifts to the mean of that element's atoms there.", "binding_energy_eV": {"Si 2p3/2": {"r²SCAN": 104.67, "HSE06": 104.68, "PBEsol": 104.55}, "N 1s": {"r²SCAN": 400.42, "HSE06": 400.44, "PBEsol": 400.55}}, "standard_deviation_of_those_atoms'_levels_in_r²SCAN_eV": {"Si": 0.05, "N": 0.1}, "electronic_permittivity_in_the_slab's_middle_in_r²SCAN": 4.1, "change_of_the_vacuum_level_from_the_clean_face's_in_r²SCAN_eV": 1.71}, "lines": [{"line": "Ta 4f7/2", "atom": "Ta1", "which_is": "Ta in Cl4Ta, bonded to 4 Cl, and to N of the surface", "atoms_like_it_with_itself": 1, "bond_lengths_ang": {"Cl": [2.35, 2.36, 2.37, 2.39], "surface N": [1.79]}, "height_over_the_clean_face's_outermost_heavy_atom_ang": 1.8, "binding_energy_eV": {"r²SCAN": 29.37, "HSE06": 29.3, "PBEsol": 28.87}, "shifts": [{"from": "free TaCl5's Ta bonded to 5 Cl", "eV": {"r²SCAN": -4.48, "HSE06": -4.55, "PBEsol": -4.38}, "initial-state_part_in_r²SCAN_eV": -3.42, "final-state_part_in_r²SCAN_eV": -1.06}], "in_r²SCAN": {"bader_charge_without_and_with_the_hole_e": [2.46, 2.21], "species'_gain_of_bader_electrons_with_the_hole": 0.52, "correction_for_the_hole's_images_already_included_eV": 2.29}}, {"line": "Cl 2p3/2", "atom": "Cl2", "which_is": "Cl in Cl4Ta, bonded to Ta", "atoms_like_it_with_itself": 4, "bond_lengths_ang": {"Ta": [2.35]}, "height_over_the_clean_face's_outermost_heavy_atom_ang": 2.6, "binding_energy_eV": {"r²SCAN": 202.41, "HSE06": 202.4, "PBEsol": 202.46}, "shifts": [{"from": "free TaCl5's Cl bonded to Ta (the mean of 5 such atoms, at 205.97 eV in r²SCAN, which lie from 205.54 to 206.26)", "eV": {"r²SCAN": -3.56, "HSE06": -3.6, "PBEsol": -3.51}, "initial-state_part_in_r²SCAN_eV": -2.75, "final-state_part_in_r²SCAN_eV": -0.81}], "in_r²SCAN": {"bader_charge_without_and_with_the_hole_e": [-0.61, 0.07], "species'_gain_of_bader_electrons_with_the_hole": 0.2, "range_of_the_like_atoms'_initial-state_shifts_from_this_one_eV": [-0.02, 0.07], "correction_for_the_hole's_images_already_included_eV": 2.42}}, {"line": "N 1s", "atom": "N3", "which_is": "surface N bonded to Si, and to Ta of the species", "atoms_like_it_with_itself": 1, "bond_lengths_ang": {"Si": [1.72], "species Ta": [1.79]}, "hydrogen_bonds": ["accepted from N, 1.85 Å from the H"], "height_over_the_clean_face's_outermost_heavy_atom_ang": 0.0, "binding_energy_eV": {"r²SCAN": 400.41, "HSE06": 400.47, "PBEsol": 400.59}, "shifts": [{"from": "the substrate's own line", "eV": {"r²SCAN": -0.01, "HSE06": 0.03, "PBEsol": 0.04}, "initial-state_part_in_r²SCAN_eV": 0.38, "final-state_part_in_r²SCAN_eV": -0.39}], "in_r²SCAN": {"bader_charge_without_and_with_the_hole_e": [-1.62, -1.33], "correction_for_the_hole's_images_already_included_eV": 2.27}}, {"line": "N 1s", "atom": "N4", "which_is": "surface N bonded to 2 H and 2 Si", "atoms_like_it_with_itself": 1, "bond_lengths_ang": {"H": [1.04, 1.05], "Si": [1.81, 1.83]}, "hydrogen_bonds": ["donated to N, 1.96 Å from the H", "donated to N, 1.85 Å from the H"], "height_over_the_clean_face's_outermost_heavy_atom_ang": -1.4, "binding_energy_eV": {"r²SCAN": 403.0, "HSE06": 403.06, "PBEsol": 402.94}, "shifts": [{"from": "the substrate's own line", "eV": {"r²SCAN": 2.58, "HSE06": 2.63, "PBEsol": 2.39}, "initial-state_part_in_r²SCAN_eV": 2.1, "final-state_part_in_r²SCAN_eV": 0.48}], "in_r²SCAN": {"bader_charge_without_and_with_the_hole_e": [-1.82, -1.59], "correction_for_the_hole's_images_already_included_eV": 2.04}}], "agreement_of_the_functionals": {"shifts_whose_sign_they_agree_on": 3, "shifts_whose_sign_they_disagree_on": 0, "other_shifts_within_0.1_eV_of_zero_in_one_or_more": 1, "their_mean_span": "0.14 eV, or 5% of the shifts' mean size"}, "clean_face's_top_atoms'_binding_energies_in_r²SCAN_eV": ["N bonded to 2 H and Si, 0.0 Å deep: 402.16", "N bonded to H and 2 Si, 1.5 Å deep: 400.95", "N bonded to 3 Si, 1.2 Å deep: 400.59", "N bonded to 3 Si, 2.9 Å deep: 400.64"], "structure": {"about": "In Å, with z along the outward normal. The atoms with lines are numbered, and the rest of the species and the slab's nearest atoms follow.", "cell_ang": [[13.158, 0.0, 0.0], [-6.579, 11.395, 0.0], [0.0, 0.0, 22.0]], "atoms": ["Ta1 0.00 0.00 0.00", "Cl2 -2.21 -0.17 0.78", "N3 -0.15 0.08 -1.78", "N4 0.10 -2.30 -3.22", "Cl -0.07 2.28 0.65", "Cl 0.21 -2.33 0.45", "Cl 2.32 0.13 0.42", "H -0.30 -1.57 -2.59", "H 0.96 -2.58 -2.69", "Si -0.57 0.97 -3.20", "Si 0.61 -1.43 -4.72", "Si -1.01 -3.76 -3.21", "H -1.50 3.44 -0.98", "H 2.23 0.58 -2.52", "H -1.45 -3.78 -0.93", "H 1.67 -3.98 -1.01", "H 1.72 3.36 -0.96", "H -3.39 0.05 -1.59", "H 4.01 0.75 -1.56", "N 0.11 -5.04 -3.08", "N -1.88 -3.62 -4.68", "N 2.31 -1.26 -4.58", "N 0.10 2.54 -3.09", "N -2.25 1.16 -3.30", "N -0.15 0.10 -4.66", "N -1.97 -3.72 -1.80", "N 0.10 -2.28 -6.13", "N 2.20 -3.86 -1.87", "Si 1.82 -4.84 -3.22", "H -2.61 1.80 -2.59", "H 5.08 -0.39 -0.99"]}, "run_times": ["the ground state of a slab in VASP, in PBEsol and then r²SCAN and then HSE06, with its answer to a field (163 atoms): 1,866 s on 16 vCPUs (AMD EPYC).", "a core hole of a slab in VASP, in PBEsol and then r²SCAN and then HSE06, 4 runs (163 atoms): 1,088 to 1,466 s each on 16 vCPUs (AMD EPYC)."]}